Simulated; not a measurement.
{"material": "amorphous SiO₂/largely crystalline HfO₂ with an oxide layer of 50% Al and 50% Ce, at 10.9×10¹⁴ cations/cm²", "family": "thinner and thicker dipole layers between amorphous silica and largely crystalline hafnia", "design": {"dopant": "Al", "codopant": "Ce", "share": 50, "cations": 12}, "added_cations_1e14_per_cm2": {"Al": 5.44, "Ce": 5.44}, "method": "Learned potentials made this structure. NEP89 quenched the two films, and PET-MAD relaxed them, and then, with every mass set to 25 u, melted the middle of the stack at 5000 K, held it at 3200 K for 4.5 ps, cooled it to 1400 K in 9 ps and then to 100 K, and relaxed it. r²SCAN at 500 eV (PAW, Γ point, dipole correction) then relaxed it for up to 12 steps, towards 0.12 eV/Å. Atoms tagged 0 stayed where the potentials put them, and those tagged 2 moved as one body. The undoped stacks' and crystalline oxides' values were calculated beforehand in the DFT code, with the same PAW files. A threshold shift is the vacuum step of a blank, which is the same stack with a layer of HfO₂, less this stack's. The blank's layer has as many cations as this one. What HSE06 adds to the blank is taken from a blank with eight. No cell was tested for whether bonds still join the silica to the hafnia.", "check_against_measurements": "At this dose the method failed its check. With La, Al and Y, mean shifts from the blank were 0.37 V off, where predicting no shift gives 0.29, though the three came out in the measured order. From the stack with no layer, which wasn't the check's zero, they were 0.20 V off. The measured values were interpolated or scaled from other doses, and the other elements and quantities are unchecked at this one. Measured with Al alone, in other stacks: +40 mV for each 10¹⁴/cm² (Suarez-Segovia et al., IEEE Electron Device Letters), and +0.12 V for 0.56 nm of its oxide (Zheng et al., IEEE Transactions on Electron Devices, 2022). No measured shift was compared for Ce.", "limits": "There is no silicon channel, gate metal or fixed charge, and the layer was put at the interface by hand. The potentials have no explicit long-range electrostatics. PET-MAD's energies favour large dipoles more than r²SCAN's do, so it probably exaggerates differences between layers. The slab's free faces can set its gap. The melt's height is fixed by an assumed volume for each oxide, which the added thickness mostly repeats.", "note": "This is one small glass. Its step scatters from glass to glass by 0.6 to 1.2 V, depending on the layer, so only the mean of many is a prediction. A state's shares are as the DFT code divides it among the atoms, and another division would give other shares.", "zero_of_the_shifts": "The blank only adds HfO₂ to HfO₂, which should shift nothing, yet its vacuum step lies 0.41 ± 0.05 V from that of the stack with no layer, for an unknown cause. So the zero of these shifts is unsure by about that much, and those from the blank were mostly more negative than the measured ones.", "threshold_shift_of_all_cells_V": {"mean": -0.475, "standard_error": 0.065, "cells": 122, "mean_from_the_stack_with_no_layer": -0.058}, "r2SCAN": {"vacuum_step_hafnia_less_silica_eV": -1.345, "slab_gap_eV": 1.417, "highest_filled_state_shares": {"O": 0.93, "Si": 0.0, "Hf": 0.01, "Al": 0.05, "Ce": 0.01}, "lowest_empty_state_shares": {"O": 0.04, "Si": 0.0, "Hf": 0.0, "Al": 0.0, "Ce": 0.96}, "threshold_shift_V": 0.202, "largest_force_left_eV_per_angstrom": 0.08, "dopants": {"Al": {"effective_coordination_number": 4.22, "oxygen_bond_angstrom": 1.791, "share_of_its_oxygens_on_Si": 0.26, "share_of_its_oxygens_on_Hf": 0.47}, "Ce": {"effective_coordination_number": 4.17, "oxygen_bond_angstrom": 2.181, "share_of_its_oxygens_on_Si": 0.41, "share_of_its_oxygens_on_Hf": 0.18}}, "Si_O_Si_bridges": 41, "oxygens_on_one_Si": 14, "O_O_bonds": 0}, "structure_from_the_learned_potentials": {"cell_angstrom": [10.5, 10.5, 30.0], "elements": "O O O O O O Si O Si Si Si O O O O O Si Si Si O O O O O O Si Si Si O O O Si O O O O Si O O O O Si O O O O Si Si O O Si Si O O Si O O O O O Si Si Si Si O O O Si O O O Si O O Hf O O Hf O Hf O O O Hf O Hf O O O O Hf O Hf Hf Hf Hf O O O O O O Hf O O O Hf O Hf O O O O Hf O O Hf Hf O O O Hf O O Hf O Hf O O O Hf Hf O O O Hf Hf O O O O Hf O O Al O O Ce O O O Al O O Ce O Ce O Al O O O Ce O Al Al O Al O O Ce O O O Ce O O", "tags": "101110011011010001010010011000100001011110010000100011110011111001010101211122122221221112212111211211222111121122221212211221122111221221112221111111111111111111111111111111111", "positions_angstrom": [[7.802, 2.518, 9.799], [5.072, 6.774, 6.313], [5.317, 6.455, 9.912], [6.515, 3.265, 12.174], [8.57, 3.106, 14.478], [7.881, 7.636, 5.976], [1.552, 8.604, 6.318], [5.674, 9.059, 10.348], [4.44, 5.127, 9.601], [4.148, 9.952, 6.151], [9.322, 8.305, 14.648], [3.365, 4.97, 10.835], [2.979, 3.093, 6.22], [8.604, 8.746, 16.042], [3.766, 5.393, 8.043], [9.77, 1.144, 8.408], [4.413, 2.364, 6.452], [6.671, 10.306, 10.647], [8.202, 1.289, 8.811], [5.904, 1.218, 10.911], [1.189, 4.68, 7.802], [5.832, 3.13, 6.144], [2.15, 8.838, 11.176], [2.469, 7.542, 7.183], [9.342, 5.638, 5.255], [3.165, 4.585, 12.462], [1.156, 2.224, 12.5], [9.357, 4.074, 5.701], [6.7, 7.83, 8.167], [0.802, 9.751, 7.182], [0.993, 6.892, 9.668], [0.252, 5.694, 8.663], [4.373, 0.968, 5.603], [9.897, 6.681, 7.663], [2.63, 5.498, 5.72], [5.458, 3.822, 9.754], [3.447, 0.871, 8.605], [10.342, 7.034, 14.493], [0.398, 9.67, 9.6], [8.299, 5.329, 12.598], [4.748, 1.25, 17.426], [7.42, 2.819, 6.424], [1.883, 1.278, 8.422], [0.7, 1.687, 13.961], [0.444, 3.66, 5.614], [4.423, 2.023, 8.04], [1.805, 4.212, 6.345], [0.62, 0.262, 8.421], [5.683, 5.378, 17.412], [3.784, 10.035, 7.743], [9.432, 7.019, 6.122], [6.34, 7.835, 6.59], [2.617, 3.007, 12.477], [9.856, 4.922, 9.723], [6.336, 7.68, 9.75], [1.898, 5.518, 13.043], [8.34, 2.939, 5.015], [7.462, 1.465, 7.357], [6.072, 2.777, 15.702], [7.587, 10.411, 9.317], [6.428, 2.818, 10.649], [8.43, 8.393, 11.85], [2.729, 10.368, 11.377], [3.541, 6.37, 6.768], [8.438, 3.956, 7.1], [8.251, 8.055, 13.408], [2.795, 9.296, 5.446], [6.227, 1.91, 17.057], [5.598, 9.187, 6.026], [1.415, 0.816, 11.664], [0.24, 7.899, 5.579], [0.784, 8.337, 10.418], [7.808, 3.065, 22.966], [6.456, 1.432, 21.003], [2.425, 6.507, 20.783], [9.102, 3.164, 19.331], [7.807, 10.066, 22.967], [3.969, 1.311, 23.464], [4.792, 7.473, 15.585], [1.304, 6.56, 24.559], [7.851, 1.313, 24.924], [10.336, 6.562, 23.165], [10.335, 3.062, 23.167], [7.815, 2.953, 20.851], [2.598, 4.811, 24.935], [1.304, 3.06, 24.559], [1.166, 8.276, 21.124], [3.558, 8.299, 17.929], [8.978, 1.211, 21.298], [7.851, 4.812, 24.922], [6.558, 3.06, 24.553], [3.678, 8.232, 21.092], [9.221, 4.811, 23.451], [2.507, 3.114, 20.935], [5.156, 4.712, 19.104], [7.665, 10.113, 20.776], [0.158, 1.31, 24.979], [3.841, 3.052, 19.435], [5.615, 6.591, 19.785], [5.412, 1.31, 24.985], [10.13, 9.696, 14.234], [3.623, 10.246, 19.414], [1.304, 10.06, 24.559], [0.157, 4.812, 24.981], [2.558, 6.564, 22.978], [3.713, 1.305, 21.382], [10.098, 4.938, 19.64], [8.952, 4.807, 21.37], [4.97, 1.334, 19.635], [10.334, 10.06, 23.168], [6.371, 2.692, 18.546], [1.311, 1.465, 20.514], [5.082, 10.06, 23.172], [6.558, 6.559, 24.552], [2.599, 1.314, 24.936], [5.411, 8.309, 24.984], [5.1, 8.482, 19.313], [9.221, 1.311, 23.452], [1.073, 9.702, 19.042], [2.556, 3.065, 22.976], [7.809, 6.564, 22.966], [7.355, 6.537, 20.87], [3.282, 5.7, 19.033], [2.599, 8.313, 24.933], [3.97, 8.31, 23.462], [9.028, 8.446, 21.31], [2.178, 5.118, 17.497], [5.411, 4.81, 24.984], [7.85, 8.312, 24.921], [3.42, 1.319, 15.029], [2.233, 10.069, 20.893], [10.203, 8.238, 19.682], [0.157, 8.309, 24.981], [5.082, 3.06, 23.172], [6.567, 4.548, 20.609], [6.558, 10.059, 24.554], [9.222, 8.31, 23.451], [3.162, 3.71, 16.698], [6.497, 8.177, 17.696], [6.529, 8.435, 21.004], [5.083, 6.56, 23.17], [3.969, 4.81, 23.463], [2.556, 10.066, 22.977], [3.687, 4.869, 21.399], [6.083, 6.848, 16.518], [2.115, 6.46, 16.023], [2.187, 9.412, 16.299], [0.073, 1.521, 18.516], [4.491, 4.515, 13.359], [8.786, 9.664, 18.929], [9.983, 1.249, 16.664], [7.694, 9.484, 17.423], [7.235, 6.104, 15.364], [0.696, 3.983, 18.164], [8.787, 1.205, 14.787], [3.563, 0.462, 10.139], [1.85, 10.235, 14.35], [6.222, 10.212, 19.225], [2.533, 9.88, 17.956], [2.129, 1.156, 17.648], [6.645, 0.782, 13.875], [3.622, 10.497, 12.706], [6.834, 4.6, 14.158], [0.038, 3.17, 11.88], [3.246, 7.931, 16.101], [1.558, 6.725, 14.34], [10.026, 8.087, 11.47], [3.31, 1.996, 16.651], [7.299, 0.676, 16.838], [7.814, 9.901, 11.739], [5.005, 1.753, 13.544], [7.65, 7.488, 10.714], [1.17, 4.689, 20.892], [2.468, 8.197, 14.164], [10.062, 5.241, 11.834], [8.804, 6.581, 19.43], [0.876, 6.603, 19.156]]}, "structure_after_r2SCAN": {"cell_angstrom": [10.5, 10.5, 30.0], "elements": "O O O O O O Si O Si Si Si O O O O O Si Si Si O O O O O O Si Si Si O O O Si O O O O Si O O O O Si O O O O Si Si O O Si Si O O Si O O O O O Si Si Si Si O O O Si O O O Si O O Hf O O Hf O Hf O O O Hf O Hf O O O O Hf O Hf Hf Hf Hf O O O O O O Hf O O O Hf O Hf O O O O Hf O O Hf Hf O O O Hf O O Hf O Hf O O O Hf Hf O O O Hf Hf O O O O Hf O O Al O O Ce O O O Al O O Ce O Ce O Al O O O Ce O Al Al O Al O O Ce O O O Ce O O", "tags": "101110011011010001010010011000100001011110010000100011110011111001010101211122122221221112212111211211222111121122221212211221122111221221112221111111111111111111111111111111111", "positions_angstrom": [[7.821, 2.495, 9.824], [5.072, 6.774, 6.313], [5.341, 6.382, 9.906], [6.492, 3.121, 12.183], [8.613, 2.998, 14.323], [7.881, 7.636, 5.976], [1.552, 8.604, 6.318], [5.721, 8.984, 10.366], [4.453, 5.069, 9.575], [4.148, 9.952, 6.151], [9.415, 8.117, 14.505], [3.37, 4.855, 10.784], [2.979, 3.093, 6.22], [8.779, 8.509, 15.934], [3.766, 5.393, 8.043], [9.77, 1.144, 8.408], [4.413, 2.364, 6.452], [6.74, 10.22, 10.612], [8.202, 1.289, 8.811], [5.951, 1.122, 10.89], [1.189, 4.68, 7.802], [5.832, 3.13, 6.144], [2.248, 8.707, 11.062], [2.469, 7.542, 7.183], [9.342, 5.638, 5.255], [3.206, 4.42, 12.392], [1.253, 2.063, 12.464], [9.357, 4.074, 5.701], [6.7, 7.83, 8.167], [0.802, 9.751, 7.182], [1.064, 6.872, 9.563], [0.252, 5.694, 8.663], [4.373, 0.968, 5.603], [9.897, 6.681, 7.663], [2.63, 5.498, 5.72], [5.477, 3.76, 9.748], [3.447, 0.871, 8.605], [10.417, 6.835, 14.302], [0.437, 9.659, 9.6], [8.211, 5.189, 12.508], [4.886, 0.925, 17.236], [7.42, 2.819, 6.424], [1.883, 1.278, 8.422], [0.77, 1.562, 13.926], [0.444, 3.66, 5.614], [4.423, 2.023, 8.04], [1.805, 4.212, 6.345], [0.62, 0.262, 8.421], [5.885, 5.061, 17.148], [3.784, 10.035, 7.743], [9.432, 7.019, 6.122], [6.34, 7.835, 6.59], [2.721, 2.82, 12.408], [9.883, 4.93, 9.751], [6.357, 7.605, 9.739], [1.888, 5.279, 12.948], [8.34, 2.939, 5.015], [7.462, 1.465, 7.357], [6.158, 2.466, 15.516], [7.594, 10.386, 9.258], [6.421, 2.742, 10.641], [8.508, 8.281, 11.753], [2.841, 10.209, 11.329], [3.541, 6.37, 6.768], [8.438, 3.956, 7.1], [8.309, 7.904, 13.299], [2.795, 9.296, 5.446], [6.352, 1.599, 16.866], [5.598, 9.187, 6.026], [1.521, 0.608, 11.724], [0.24, 7.899, 5.579], [0.84, 8.281, 10.342], [8.012, 2.721, 22.748], [6.649, 1.111, 20.797], [2.618, 6.16, 20.578], [9.27, 2.83, 19.107], [8.011, 9.722, 22.748], [4.173, 0.967, 23.245], [4.957, 7.133, 15.376], [1.507, 6.216, 24.34], [8.055, 0.969, 24.705], [10.539, 6.218, 22.946], [10.538, 2.718, 22.948], [8.002, 2.63, 20.649], [2.802, 4.467, 24.716], [1.508, 2.716, 24.341], [1.342, 7.914, 20.907], [3.75, 7.992, 17.703], [9.178, 0.874, 21.06], [8.055, 4.468, 24.703], [6.762, 2.715, 24.335], [3.864, 7.895, 20.872], [9.425, 4.467, 23.232], [2.689, 2.788, 20.725], [5.354, 4.392, 18.855], [7.851, 9.783, 20.578], [0.361, 0.966, 24.761], [4.034, 2.728, 19.238], [5.831, 6.262, 19.537], [5.615, 0.966, 24.766], [10.224, 9.509, 14.084], [3.802, 9.922, 19.217], [1.508, 9.715, 24.341], [0.361, 4.468, 24.762], [2.761, 6.22, 22.759], [3.907, 0.972, 21.17], [10.283, 4.592, 19.427], [9.149, 4.466, 21.151], [5.144, 1.009, 19.453], [10.538, 9.716, 22.949], [6.518, 2.394, 18.325], [1.503, 1.125, 20.319], [5.286, 9.716, 22.953], [6.762, 6.215, 24.334], [2.802, 0.97, 24.717], [5.614, 7.965, 24.766], [5.278, 8.16, 19.117], [9.425, 0.967, 23.233], [1.259, 9.36, 18.85], [2.76, 2.721, 22.758], [8.012, 6.22, 22.748], [7.547, 6.205, 20.65], [3.487, 5.386, 18.828], [2.803, 7.969, 24.714], [4.174, 7.966, 23.243], [9.216, 8.095, 21.089], [2.325, 4.844, 17.332], [5.615, 4.466, 24.766], [8.054, 7.968, 24.702], [3.48, 1.08, 14.901], [2.412, 9.72, 20.69], [10.386, 7.888, 19.465], [0.36, 7.965, 24.763], [5.286, 2.716, 22.953], [6.757, 4.215, 20.377], [6.762, 9.715, 24.335], [9.426, 7.966, 23.232], [3.374, 3.446, 16.578], [6.661, 7.901, 17.509], [6.713, 8.105, 20.788], [5.286, 6.215, 22.951], [4.173, 4.466, 23.244], [2.76, 9.722, 22.758], [3.879, 4.528, 21.182], [6.255, 6.6, 16.356], [2.216, 6.189, 15.855], [2.33, 9.112, 16.125], [0.218, 1.165, 18.362], [4.512, 4.44, 13.304], [8.976, 9.366, 18.742], [10.089, 0.987, 16.489], [7.84, 9.228, 17.279], [7.492, 5.961, 15.243], [0.932, 3.604, 18.024], [8.912, 1.083, 14.63], [3.603, 0.445, 10.128], [1.93, 10.025, 14.241], [6.414, 9.9, 19.016], [2.716, 9.557, 17.768], [2.272, 0.84, 17.489], [6.792, 0.523, 13.758], [3.763, 10.256, 12.638], [6.81, 4.482, 14.123], [0.152, 2.982, 11.774], [3.401, 7.636, 15.852], [1.629, 6.512, 14.206], [10.1, 7.994, 11.395], [3.437, 1.727, 16.534], [7.444, 0.399, 16.655], [7.937, 9.806, 11.642], [5.128, 1.478, 13.467], [7.703, 7.387, 10.641], [1.355, 4.361, 20.692], [2.599, 7.939, 14.019], [10.019, 5.029, 11.88], [8.99, 6.242, 19.208], [1.064, 6.246, 18.917]]}, "run_times": ["melt and quench of 2 cells with the learned potential PET-MAD, 64 runs (177 atoms): 2,208 to 4,843 s each on 4 vCPUs (AMD EPYC, Intel Xeon).", "r²SCAN relaxation, 127 runs (177 atoms): 506 to 12,526 s each on 16 vCPUs (AMD EPYC, Intel Xeon).", "HSE06 single point, 4 runs (177 atoms): 598 to 713 s each on 16 vCPUs (AMD EPYC).", "r²SCAN relaxation, with no result as it passed its time limit: 21,604 s on 16 vCPUs (AMD EPYC)."]}